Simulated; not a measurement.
{"formula": "Ba5Zr2N6", "space_group": "C2/c", "property": "spin–orbit splittings at the band edges", "method": {"name": "r²SCAN with spin–orbit coupling", "program": "dft", "known_error": "In our tests on 11 semiconductors with no atom heavier than tellurium, r²SCAN's split-off energies were typically 5% under the measured ones (in Carrier and Wei, arXiv:cond-mat/0403409), while its gaps are usually too narrow, and its spin splittings have had only one test against measurement (Sakano et al., arXiv:1205.3005)."}, "notes": ["The bands, and so the gap, were made self-consistent with spin–orbit coupling, with no atom moved.", "The crystal has an inversion, which with time reversal keeps every level twofold, so no band's spins are split.", "The remaining notes are on the crystal's structure and ground state.", "The gap in r²SCAN is typically 20 to 30% too narrow, by our tests."], "values": {"r²SCAN_gap_without_the_coupling_eV": 1.48, "r²SCAN_gap_with_the_coupling_eV": 1.47, "valence_top_at": "Γ", "conduction_bottom_at": "Γ", "valence_spin_splitting_meV": 0, "valence_spin_splitting_coefficient_α_eV_Å": 0, "conduction_spin_splitting_meV": 0, "conduction_spin_splitting_coefficient_α_eV_Å": 0}, "structure": {"cell": {"a": 11.22, "b": 7.397, "c": 14.909, "beta": 96.22}, "sites": [["Ba", "4e", 0, 0.0927, 0.25], ["Ba", "8f", 0.038, 0.2282, 0.9786], ["Ba", "8f", 0.1543, 0.4501, 0.7052], ["Zr", "8f", 0.2237, 0.3762, 0.4224], ["N", "8f", 0.0585, 0.4842, 0.3793], ["N", "8f", 0.1439, 0.0974, 0.6623], ["N", "8f", 0.199, 0.0968, 0.4429]], "relaxed_in": "r²SCAN", "starting_structure": "a calculated one from the Materials Project"}, "ground_state": {"method": "r²SCAN", "program": "dft", "energy_above_hull_meV_per_atom": 91, "magnetic_order": "none"}, "notes_on_the_results": {"notes": ["Without the coupling, neither edge is a threefold level that lies clear of the other bands, so no split-off energy is given.", "The remaining notes are on the crystal's structure and ground state.", "Another structure of this formula, one built by analogy with a form of Ba₅Ti₂N₆, in space group P-1, lies 83 meV per atom below the crystal."]}, "run_times": {"this_property": ["r²SCAN+SOC single point with band energies (26 atoms, 18 k-points, with a search for the band edges over many further k-points): 64 s on 16 vCPUs (Intel Xeon)."]}}